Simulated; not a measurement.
{"formula": "FeO", "space_group": "C2/m", "property": "the gap and the moments in HISS, a hybrid with two range separations", "method": {"name": "a middle-range hybrid, starting from the crystal as relaxed in r²SCAN+U (U = 2.5 eV on Fe)", "program": "dft", "run_in": "HISS", "in_general": "HISS has exact exchange only at middle range (Lucero et al., 2012). Spin–orbit coupling and zero-point motion are left out. Allowing for those, in our tests it usually beat HSE06 in main-group semiconductors above 1.5 eV (tetrahedral ones mostly within 0.3), copper and silver halides, and wide-gap ionic crystals, though there it stays too narrow. Narrower gaps were too wide, and transition-metal oxides' by up to 3 eV. The DFT code gives the levels and the moments, and our own scripts find the band edges among them.", "caveats": ["The authors of HISS fitted its three parameters partly to the band gaps of a small set of solids, and this crystal may have been among them.", "Real wüstite lacks some of its Fe. This is ideal FeO, starting from the slightly rhombohedral cell that was measured at 10 K."]}, "notes": ["The DFT code calculated the crystal as relaxed in r²SCAN+U, with no atom moved and in its magnetic order, in HISS, which has exact exchange only at middle range, on PBE: at most 36%, where two electrons are 0.8 Å apart, and none where they meet or are far apart."], "values": {"band_gap_by_HISS_in_eV": 3.76, "excess_of_the_least_direct_gap_over_the_band_gap_by_HISS_in_eV": 0.37}, "structure": {"cell": {"a": 5.113, "b": 3.202, "c": 3.185, "beta": 127.23}, "sites": [["Fe", "2a", 0, 0, 0], ["O", "2d", 0, 0.5, 0.5]], "relaxed_in": "r²SCAN+U (U = 2.5 eV on Fe)", "starting_structure": "a measured one from the Crystallography Open Database"}, "notes_on_the_results": {"notes": ["Band gap (HISS): 3.76 eV, indirect. The least direct gap is 4.12 eV. That is in the zone of the magnetic cell, which is twice as large as the crystal's primitive cell and folds its bands. r²SCAN+U's own gap is 1.77 eV, and its least direct gap is 2.14 eV.", "Moments in HISS: Fe 3.41 (3.37 before) μB, with a net moment of 0.00 μB per formula unit."]}, "run_times": {"this_calculation": ["HISS single point with band energies (4 atoms, 196 k-points, bands at 3 k-points, spin-polarised): 3.6 min on 16 vCPUs (Intel Xeon)."]}}